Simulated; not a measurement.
{"series": "Wet etching by H₃PO₄, with 3 further water molecules: Si(OH)–NHSiH₃, with OH or NHSiH₃ on the centre", "what_changes": "the number of NHSiH₃ groups on the centre", "about": "These values are gathered from the members' own records, and the series may have further members that aren't given here. A pair of members is compared in the methods that have both. The methods disagree on it if two put it in opposite orders, each by more than any stated margin, and it's otherwise too close to tell if one is within that margin. Signs are counted likewise. A percentage is null where the mean size is within the margin. Agreement between methods doesn't show that they're right.", "quantities": [{"quantity": "the free-energy barrier at 25 °C, in kJ/mol, as the largest rise from the separate reactants, their complex or an intermediate", "methods_and_checks": ["Each cluster is a free molecule, whose name gives the bond that breaks after a dash, or as atoms 1 and 2 of its SMILES, and one step's rate isn't a film's etch rate. The functionals' values are def2-TZVPD single points by PySCF 2.15.1, in SMD water unless another continuum is named, on B3LYP-D4's structures, which a learned potential proposed, and with B3LYP-D4's vibrations. Any CCSD(T) is Psi4 1.11's DLPNO, with MP2's correction to the basis limit and ωB97M-V's solvation. The separate reactants are the cluster alone, and the etchant with its waters, each at 1 mol/L but for water, which is pure. Every method's barrier is along the path whose top is the lowest found by ωB97M-V, though it may start from a minimum beside that path, and every method's highest free energy is on that same path, which needn't be the lowest by the other methods. These calculations missed their check against measurements. ωB97M-V's barriers are 13 kJ/mol (17%) off on average for molecules in water, and order 49 of 53 clearly different pairs rightly, but its differences are about as far off as the measured ones are large. Against films' etch rates it's 27 kJ/mol (30%) off for Si, Ge and their compounds, and 44 (54%) too low for metals' oxides. It orders only 24 of 35 clear pairs of films rightly, and wrongly makes nitride faster than silica in dilute HF, and Ge slower than Si in H₂O₂."], "members": [{"member": "Si(OH)₃–NHSiH₃", "note": "Associative.", "ωB97M-V": 42.7, "PBE0-D3(BJ)": 39.0, "r²SCAN-D4": 34.1, "LC-ωPBE-D3(BJ)": 43.8, "CCSD(T)": 49.6, "ωB97M-V in C-PCM": 39.8}, {"member": "Si(NHSiH₃)(OH)₂–NHSiH₃", "note": "Associative.", "ωB97M-V": 42.8, "PBE0-D3(BJ)": 41.2, "r²SCAN-D4": 36.3, "LC-ωPBE-D3(BJ)": 42.9, "ωB97M-V in C-PCM": 41.9}, {"member": "Si(NHSiH₃)₂(OH)–NHSiH₃", "note": "Associative. Its record lists a doubt.", "ωB97M-V": 43.0, "PBE0-D3(BJ)": 41.4, "r²SCAN-D4": 41.1, "LC-ωPBE-D3(BJ)": 42.0, "ωB97M-V in C-PCM": 47.1}], "agreement": {"margin": 4.0, "all methods": {"on_each_member's_sign": {"agree": 3, "disagree": 0}, "on_each_pair's_order": {"agree": 0, "disagree": 0, "too_close_to_tell": 3}}, "PBE0-D3(BJ) against ωB97M-V": {"on_each_member's_sign": {"agree": 3, "disagree": 0}, "on_each_pair's_order": {"agree": 0, "disagree": 0, "too_close_to_tell": 3}, "mean_difference": -2.3, "mean_absolute_difference_as_percent_of_the_mean_size": 5.4, "mean_absolute_difference_in_changes_between_members_as_percent_of_their_mean_size": null}, "r²SCAN-D4 against ωB97M-V": {"on_each_member's_sign": {"agree": 3, "disagree": 0}, "on_each_pair's_order": {"agree": 0, "disagree": 0, "too_close_to_tell": 3}, "mean_difference": -5.67, "mean_absolute_difference_as_percent_of_the_mean_size": 13.2, "mean_absolute_difference_in_changes_between_members_as_percent_of_their_mean_size": null}, "LC-ωPBE-D3(BJ) against ωB97M-V": {"on_each_member's_sign": {"agree": 3, "disagree": 0}, "on_each_pair's_order": {"agree": 0, "disagree": 0, "too_close_to_tell": 3}, "mean_difference": 0.0667, "mean_absolute_difference_as_percent_of_the_mean_size": 1.7, "mean_absolute_difference_in_changes_between_members_as_percent_of_their_mean_size": null}, "ωB97M-V in C-PCM against ωB97M-V": {"on_each_member's_sign": {"agree": 3, "disagree": 0}, "on_each_pair's_order": {"agree": 0, "disagree": 0, "too_close_to_tell": 3}, "mean_difference": 0.1, "mean_absolute_difference_as_percent_of_the_mean_size": 6.1, "mean_absolute_difference_in_changes_between_members_as_percent_of_their_mean_size": null}}}, {"quantity": "the path's highest free energy above the separate reactants at 25 °C, in kJ/mol", "methods_and_checks": ["Each cluster is a free molecule, whose name gives the bond that breaks after a dash, or as atoms 1 and 2 of its SMILES, and one step's rate isn't a film's etch rate. The functionals' values are def2-TZVPD single points by PySCF 2.15.1, in SMD water unless another continuum is named, on B3LYP-D4's structures, which a learned potential proposed, and with B3LYP-D4's vibrations. Any CCSD(T) is Psi4 1.11's DLPNO, with MP2's correction to the basis limit and ωB97M-V's solvation. The separate reactants are the cluster alone, and the etchant with its waters, each at 1 mol/L but for water, which is pure. Every method's barrier is along the path whose top is the lowest found by ωB97M-V, though it may start from a minimum beside that path, and every method's highest free energy is on that same path, which needn't be the lowest by the other methods. These calculations missed their check against measurements. ωB97M-V's barriers are 13 kJ/mol (17%) off on average for molecules in water, and order 49 of 53 clearly different pairs rightly, but its differences are about as far off as the measured ones are large. Against films' etch rates it's 27 kJ/mol (30%) off for Si, Ge and their compounds, and 44 (54%) too low for metals' oxides. It orders only 24 of 35 clear pairs of films rightly, and wrongly makes nitride faster than silica in dilute HF, and Ge slower than Si in H₂O₂."], "members": [{"member": "Si(OH)₃–NHSiH₃", "ωB97M-V": 42.7, "PBE0-D3(BJ)": 39.0, "r²SCAN-D4": 34.1, "LC-ωPBE-D3(BJ)": 43.8, "CCSD(T)": 49.6, "ωB97M-V in C-PCM": 39.8}, {"member": "Si(NHSiH₃)(OH)₂–NHSiH₃", "ωB97M-V": 42.8, "PBE0-D3(BJ)": 41.2, "r²SCAN-D4": 36.3, "LC-ωPBE-D3(BJ)": 42.9, "ωB97M-V in C-PCM": 41.9}, {"member": "Si(NHSiH₃)₂(OH)–NHSiH₃", "ωB97M-V": 43.0, "PBE0-D3(BJ)": 41.4, "r²SCAN-D4": 41.1, "LC-ωPBE-D3(BJ)": 42.0, "ωB97M-V in C-PCM": 47.1}], "agreement": {"margin": 4.0, "all methods": {"on_each_member's_sign": {"agree": 3, "disagree": 0}, "on_each_pair's_order": {"agree": 0, "disagree": 0, "too_close_to_tell": 3}}, "PBE0-D3(BJ) against ωB97M-V": {"on_each_member's_sign": {"agree": 3, "disagree": 0}, "on_each_pair's_order": {"agree": 0, "disagree": 0, "too_close_to_tell": 3}, "mean_difference": -2.3, "mean_absolute_difference_as_percent_of_the_mean_size": 5.4, "mean_absolute_difference_in_changes_between_members_as_percent_of_their_mean_size": null}, "r²SCAN-D4 against ωB97M-V": {"on_each_member's_sign": {"agree": 3, "disagree": 0}, "on_each_pair's_order": {"agree": 0, "disagree": 0, "too_close_to_tell": 3}, "mean_difference": -5.67, "mean_absolute_difference_as_percent_of_the_mean_size": 13.2, "mean_absolute_difference_in_changes_between_members_as_percent_of_their_mean_size": null}, "LC-ωPBE-D3(BJ) against ωB97M-V": {"on_each_member's_sign": {"agree": 3, "disagree": 0}, "on_each_pair's_order": {"agree": 0, "disagree": 0, "too_close_to_tell": 3}, "mean_difference": 0.0667, "mean_absolute_difference_as_percent_of_the_mean_size": 1.7, "mean_absolute_difference_in_changes_between_members_as_percent_of_their_mean_size": null}, "ωB97M-V in C-PCM against ωB97M-V": {"on_each_member's_sign": {"agree": 3, "disagree": 0}, "on_each_pair's_order": {"agree": 0, "disagree": 0, "too_close_to_tell": 3}, "mean_difference": 0.1, "mean_absolute_difference_as_percent_of_the_mean_size": 6.1, "mean_absolute_difference_in_changes_between_members_as_percent_of_their_mean_size": null}}}, {"quantity": "the free energy of the whole reaction with the neutral reagent, between separate molecules with no explicit water at 25 °C, in kJ/mol", "methods_and_checks": ["Each cluster is a free molecule, whose name gives the bond that breaks after a dash, or as atoms 1 and 2 of its SMILES, and one step's rate isn't a film's etch rate. The functionals' values are def2-TZVPD single points by PySCF 2.15.1, in SMD water unless another continuum is named, on B3LYP-D4's structures, which a learned potential proposed, and with B3LYP-D4's vibrations. Any CCSD(T) is Psi4 1.11's DLPNO, with MP2's correction to the basis limit and ωB97M-V's solvation. The separate reactants are the cluster alone, and the etchant with its waters, each at 1 mol/L but for water, which is pure.", "Against eight measured equilibria, ωB97M-V's net reactions are 28 kJ/mol (109%) too favourable for the four in which HF replaces a borate's OH, and 6 (47%) off on average for the rest."], "members": [{"member": "Si(OH)₃–NHSiH₃", "ωB97M-V": -30.0, "PBE0-D3(BJ)": -28.2, "r²SCAN-D4": -32.0, "LC-ωPBE-D3(BJ)": -28.0, "CCSD(T)": -30.6, "ωB97M-V in C-PCM": -35.9}, {"member": "Si(NHSiH₃)(OH)₂–NHSiH₃", "ωB97M-V": -31.6, "PBE0-D3(BJ)": -29.2, "r²SCAN-D4": -33.1, "LC-ωPBE-D3(BJ)": -29.5, "CCSD(T)": -31.8, "ωB97M-V in C-PCM": -36.4}, {"member": "Si(NHSiH₃)₂(OH)–NHSiH₃", "ωB97M-V": -39.9, "PBE0-D3(BJ)": -37.2, "r²SCAN-D4": -40.9, "LC-ωPBE-D3(BJ)": -38.7, "CCSD(T)": -39.6, "ωB97M-V in C-PCM": -39.7}], "agreement": {"margin": 4.0, "all methods": {"on_each_member's_sign": {"agree": 3, "disagree": 0}, "on_each_pair's_order": {"agree": 0, "disagree": 0, "too_close_to_tell": 3}}, "PBE0-D3(BJ) against ωB97M-V": {"on_each_member's_sign": {"agree": 3, "disagree": 0}, "on_each_pair's_order": {"agree": 2, "disagree": 0, "too_close_to_tell": 1}, "mean_difference": 2.3, "mean_absolute_difference_as_percent_of_the_mean_size": 6.8, "mean_absolute_difference_in_changes_between_members_as_percent_of_their_mean_size": 9.1}, "r²SCAN-D4 against ωB97M-V": {"on_each_member's_sign": {"agree": 3, "disagree": 0}, "on_each_pair's_order": {"agree": 2, "disagree": 0, "too_close_to_tell": 1}, "mean_difference": -1.5, "mean_absolute_difference_as_percent_of_the_mean_size": 4.4, "mean_absolute_difference_in_changes_between_members_as_percent_of_their_mean_size": 10.1}, "LC-ωPBE-D3(BJ) against ωB97M-V": {"on_each_member's_sign": {"agree": 3, "disagree": 0}, "on_each_pair's_order": {"agree": 2, "disagree": 0, "too_close_to_tell": 1}, "mean_difference": 1.77, "mean_absolute_difference_as_percent_of_the_mean_size": 5.2, "mean_absolute_difference_in_changes_between_members_as_percent_of_their_mean_size": 9.1}, "CCSD(T) against ωB97M-V": {"on_each_member's_sign": {"agree": 3, "disagree": 0}, "on_each_pair's_order": {"agree": 2, "disagree": 0, "too_close_to_tell": 1}, "mean_difference": -0.167, "mean_absolute_difference_as_percent_of_the_mean_size": 1.1, "mean_absolute_difference_in_changes_between_members_as_percent_of_their_mean_size": 9.1}, "ωB97M-V in C-PCM against ωB97M-V": {"on_each_member's_sign": {"agree": 3, "disagree": 0}, "on_each_pair's_order": {"agree": 0, "disagree": 0, "too_close_to_tell": 3}, "mean_difference": -3.5, "mean_absolute_difference_as_percent_of_the_mean_size": 10.7, "mean_absolute_difference_in_changes_between_members_as_percent_of_their_mean_size": 61.6}}}]}